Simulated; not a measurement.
{"formula": "Au5Ga", "space_group": "Cmmm", "property": "Mössbauer parameters", "of": {"nucleus": "197Au"}, "method": {"name": "r²SCAN", "program": "dft", "known_error": "Those of linear gold(I) were 11 to 38% too small, and those of square-planar gold(III) up to 1.9 mm/s off, most of all where the measured one is near zero."}, "notes": ["Spin–orbit coupling is left out, which can move the gradients at and beside Au. In our tests it moved some heavy elements' by next to nothing, and Bi's in Bi₂Se₃ by over half."], "structure": {"cell": {"a": 3.981, "b": 12.571, "c": 4.139}, "sites": [["Au", "2a", 0, 0, 0], ["Au", "4i", 0, 0.3319, 0], ["Au", "4j", 0, 0.1586, 0.5], ["Ga", "2c", 0.5, 0, 0.5]], "relaxed_in": "r²SCAN", "starting_structure": "a calculated one from the Alexandria database"}, "values": {"sites": {"Au1": {"isomer_shift_mm_per_s": null, "quadrupole_splitting_mm_per_s": -1.4, "Vzz_1e21_V_per_m2": -12.9, "asymmetry": 0.36, "Vzz_axis": "along b"}, "Au2": {"isomer_shift_mm_per_s": null, "quadrupole_splitting_mm_per_s": -0.55, "Vzz_1e21_V_per_m2": -5.21, "asymmetry": 0.07, "Vzz_axis": "along a"}, "Au3": {"isomer_shift_mm_per_s": null, "quadrupole_splitting_mm_per_s": -0.91, "Vzz_1e21_V_per_m2": -8.57, "asymmetry": 0.09, "Vzz_axis": "along c"}}}, "ground_state": {"method": "r²SCAN", "program": "dft", "energy_above_hull_meV_per_atom": 49, "magnetic_order": "none"}, "notes_on_the_results": {"notes": ["The parameters are for atoms at rest. Velocities are for the γ ray of 77.3 keV. The splitting has the sign of eQVzz, for the ground level's tabulated quadrupole moment Q of +547 mb (Stone, IAEA, INDC(NDS)-0833, 2021). A site's number counts its element's sites in the structure's order.", "At Au1 the isomer shift comes out as +0.11 mm/s.", "At Au2 the isomer shift comes out as −0.58 mm/s.", "At Au3 the isomer shift comes out as −0.36 mm/s.", "By Löwdin's projections in the DFT code, Au1's d orbitals hold 9.70 electrons, and dxy + dx²−y² − (dxz + dyz)/2 − dz² is −0.04, with z along the axis of Vzz; Au2's d orbitals hold 9.74 electrons, and dxy + dx²−y² − (dxz + dyz)/2 − dz² is −0.01, with z along the axis of Vzz; Au3's d orbitals hold 9.73 electrons, and dxy + dx²−y² − (dxz + dyz)/2 − dz² is −0.02, with z along the axis of Vzz. These counts move charge from anions to cations, so they compare only between sites with like neighbours, and to about 0.03 electron. A positive imbalance makes Vzz more positive, but uneven p orbitals, which aren't counted, often outweigh it.", "The isomer shift is against a source in Pt, from the density at the nucleus by a straight line that is fitted to the measured shifts of 12 sites. It misses those by nearly a fifth of their range, so the shift isn't given as a value.", "The remaining notes are on the crystal's structure and ground state.", "Another structure of this formula, one from Alexandria in space group P2_1/m, lies 6 meV per atom below the crystal."]}, "run_times": {"this_property": ["r²SCAN single point with electric field gradients (6 atoms, 3,900 k-points): 53 s on 4 vCPUs (Intel Xeon).", "r²SCAN single point with electric field gradients on a coarser k-mesh as a check (6 atoms, 1,920 k-points): 47 s on 4 vCPUs (Intel Xeon).", "r²SCAN single point (6 atoms, 864 k-points): 35 s on 4 vCPUs (Intel Xeon).", "Together these used 9.0 vCPU-minutes."]}}